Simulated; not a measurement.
{"material": "amorphous Hf₅₂Al₃₆Si₁₂ oxide", "family": "amorphous high-κ oxides", "design": {"base": "Hf", "second": "Si", "second_percent": 12, "third": "Al", "third_percent": 36, "fourth": null, "fourth_percent": 0, "nitrogen": 0}, "nominal_atomic_percent": {"Al": 12.77, "Hf": 18.44, "O": 64.54, "Si": 4.26}, "method": "One cell of this glass, which learned potentials quenched from the melt and DFT then relaxed. One cell's values scatter about the glass's. Springs kept the hot anions from pairing. So fast a quench leaves more disorder than a real glass has, and the composition may really crystallise or unmix. VASP then calculated the cells in r²SCAN+rVV10 at one k-point, without spin. A cell counts as relaxed if no force is over 0.15 eV/Å. A learned potential proposes how the ions follow a strain or a field, and directions in which it slides are pinned. That can leave one cell's modulus a fifth too high. The moduli are Voigt's averages, an upper bound. Neighbours are counted within 1.32 times the cation's usual distance to its three nearest anions, and their means are over the cations. The mean bond length averages each kind of bond's median. The formation energy is from the elements' crystals and molecules, whose runs had their own cutoff and k-meshes, with no correction. The electrons' responses are plain r²SCAN's. The spectrum is of independent electrons on a finer mesh, with the empty bands raised by HSE06's shift. Tauc's line is fitted where α is 30,000 to 200,000 per cm, and no gap is given where it ends well below the cells' lowest transitions. The index is at 633 nm, from ε∞ in a finite field, with that spectrum's dispersion.", "check_against_measurements": {"summary": "Against measurements on dense films and bulk glasses of oxides and oxynitrides, this method's mean error, and its root-mean-square error in a change, were: density 1% low and 5% (45 cases); Young's modulus 18% low and 21% (29 cases); index 1% high and 3% (34 cases); dielectric constant κ 3% low and 37% (76 cases); Tauc gap 13% low and 23% (31 cases, and 1 with no value). Over amorphous materials of all sorts, they were 1% high and 2% for 50 bond lengths, and 1% high and 13% for 53 coordination numbers. No formation energy or thermal conductivity was compared.", "properties": {"density": {"bar": "met", "least_change_taken_as_resolved": "12%"}, "Young's modulus": {"bar": "missed, with an error in a change of 21% (23% among films), against a bar of 11% and 64% for predicting no change", "least_change_taken_as_resolved": "26%"}, "refractive index": {"bar": "missed, with an error in a change of 4.1% among films, against a bar of 3.5% and 19% for predicting no change", "least_change_taken_as_resolved": "7%"}, "dielectric constant κ": {"bar": "missed, with an error in a change of 37% (45% among films), against a bar of 15% and 90% for predicting no change", "least_change_taken_as_resolved": "57%"}, "Tauc gap": {"bar": "missed, with an error in a change of 23%, against a bar of 9% and 39% for predicting no change", "least_change_taken_as_resolved": "26%"}, "mean bond length": {"bar": "missed, with an error in a change of 2.7% among films, against a bar of 2% and 22% for predicting no change", "least_change_taken_as_resolved": "4%"}, "mean coordination number": {"bar": "missed, with an error in a change of 13% (15% among films), against a bar of 10% and 69% for predicting no change", "least_change_taken_as_resolved": "17%"}}}, "atoms_in_the_cell": {"Al": 12, "Hf": 18, "O": 64, "Si": 5}, "density_g_per_cm3": 6.607, "youngs_modulus_gpa": 150.185, "mean_coordination": 5.543, "mean_bond_length_angstrom": 1.983, "formation_energy_ev_per_atom": -3.436, "static_dielectric_constant": 12.541, "refractive_index": 1.887, "tauc_gap_ev": 5.9, "bulk_modulus_gpa": 133.02, "shear_modulus_gpa": 57.243, "electronic_dielectric_constant": 3.479, "hse06_gap_between_levels_at_gamma_ev": 5.726, "failures": [], "structure_from_the_learned_potential": {"cubic_cell_side_angstrom": 10.581, "positions_angstrom": {"Al": [[7.0, 2.575, 2.9], [5.727, 0.944, 0.241], [7.959, 9.024, 7.8], [0.006, 10.244, 9.329], [10.034, 1.755, 4.409], [6.444, 8.769, 10.425], [6.5, 3.553, 6.958], [5.822, 0.819, 8.123], [3.277, 10.367, 9.281], [5.772, 8.388, 4.401], [9.144, 4.177, 6.908], [1.238, 3.617, 5.983]], "Hf": [[2.469, 1.595, 3.463], [1.894, 5.236, 3.485], [2.963, 3.949, 0.349], [10.184, 2.944, 1.258], [8.995, 7.891, 4.616], [0.224, 10.291, 1.783], [9.013, 4.63, 3.876], [2.331, 0.465, 6.49], [5.647, 4.966, 4.232], [4.267, 6.589, 1.577], [5.4, 0.997, 4.896], [6.358, 6.365, 7.095], [0.387, 6.367, 6.885], [0.996, 2.427, 8.919], [6.65, 3.786, 10.403], [3.954, 9.663, 1.901], [8.79, 6.857, 9.65], [1.625, 7.321, 0.051]], "O": [[4.912, 4.671, 0.625], [7.7, 5.641, 0.383], [1.61, 5.363, 5.744], [2.719, 2.877, 1.916], [2.022, 3.413, 4.378], [7.944, 8.08, 6.332], [8.967, 0.936, 5.564], [5.572, 9.715, 5.47], [4.548, 8.256, 3.185], [10.426, 6.516, 10.553], [7.002, 7.829, 8.785], [7.547, 0.138, 7.553], [3.512, 1.441, 5.298], [9.638, 6.062, 5.202], [0.135, 8.178, 5.9], [5.289, 4.727, 6.249], [10.509, 9.115, 3.646], [5.714, 2.936, 4.13], [8.814, 10.402, 1.892], [3.087, 8.616, 9.331], [8.256, 2.738, 7.506], [1.003, 1.003, 4.989], [9.414, 8.873, 8.815], [1.643, 0.178, 8.627], [0.82, 3.762, 10.475], [6.235, 10.085, 1.422], [2.345, 9.344, 5.358], [2.103, 10.356, 2.449], [8.54, 3.195, 0.276], [9.977, 0.943, 8.117], [5.023, 8.044, 0.456], [7.835, 7.999, 0.747], [1.804, 2.357, 7.061], [6.212, 10.266, 9.55], [3.928, 5.428, 3.39], [10.083, 3.403, 5.341], [7.233, 4.422, 2.963], [6.144, 6.504, 2.399], [0.033, 4.516, 2.654], [9.074, 5.924, 7.859], [5.921, 2.128, 9.403], [2.859, 2.625, 9.47], [8.811, 2.612, 3.242], [0.109, 1.119, 0.054], [0.615, 9.177, 0.12], [7.698, 4.537, 5.862], [0.235, 4.169, 7.606], [6.282, 2.28, 1.296], [2.253, 5.645, 1.439], [7.384, 8.86, 3.574], [5.91, 1.921, 6.691], [1.774, 6.988, 8.135], [4.002, 0.333, 0.209], [6.618, 4.69, 8.428], [2.708, 8.06, 1.482], [6.161, 6.811, 5.088], [6.994, 0.835, 3.514], [4.119, 0.256, 7.82], [4.329, 0.662, 3.109], [4.58, 7.073, 7.595], [0.332, 1.577, 2.707], [1.585, 7.174, 3.874], [3.275, 6.171, 9.875], [8.699, 6.609, 2.906]], "Si": [[1.189, 8.531, 4.625], [3.357, 7.194, 8.586], [7.403, 10.174, 2.577], [8.723, 1.206, 7.113], [7.573, 6.646, 1.703]]}}, "structure_relaxed_by_dft": {"cubic_cell_side_angstrom": 10.571, "positions_angstrom": {"Al": [[6.998, 2.573, 2.896], [5.721, 0.945, 0.241], [7.942, 9.026, 7.804], [0.0, 10.234, 9.333], [10.026, 1.749, 4.406], [6.437, 8.757, 10.42], [6.477, 3.555, 6.949], [5.816, 0.821, 8.116], [3.272, 10.355, 9.274], [5.781, 8.377, 4.408], [9.122, 4.186, 6.885], [1.233, 3.622, 5.983]], "Hf": [[2.466, 1.591, 3.467], [1.891, 5.216, 3.485], [2.952, 3.953, 0.335], [10.181, 2.939, 1.26], [8.989, 7.881, 4.615], [0.234, 10.278, 1.786], [9.007, 4.623, 3.869], [2.324, 0.458, 6.491], [5.653, 4.964, 4.23], [4.263, 6.581, 1.602], [5.399, 1.001, 4.891], [6.38, 6.36, 7.094], [0.376, 6.351, 6.881], [0.99, 2.419, 8.914], [6.638, 3.791, 10.405], [3.957, 9.651, 1.906], [8.773, 6.85, 9.64], [1.633, 7.307, 0.053]], "O": [[4.904, 4.676, 0.625], [7.68, 5.64, 0.383], [1.606, 5.367, 5.723], [2.71, 2.89, 1.917], [2.014, 3.399, 4.386], [7.956, 8.083, 6.339], [8.959, 0.931, 5.562], [5.582, 9.71, 5.47], [4.558, 8.251, 3.191], [10.415, 6.512, 10.526], [6.989, 7.823, 8.783], [7.533, 0.148, 7.555], [3.507, 1.43, 5.3], [9.615, 6.044, 5.215], [0.138, 8.163, 5.877], [5.281, 4.737, 6.245], [10.496, 9.103, 3.626], [5.719, 2.935, 4.132], [8.812, 10.401, 1.879], [3.101, 8.605, 9.332], [8.246, 2.748, 7.494], [0.996, 0.986, 4.981], [9.396, 8.872, 8.826], [1.637, 0.17, 8.627], [0.816, 3.768, 10.455], [6.224, 10.072, 1.425], [2.351, 9.332, 5.345], [2.105, 10.332, 2.465], [8.531, 3.199, 0.289], [9.961, 0.947, 8.124], [5.031, 8.013, 0.466], [7.829, 7.993, 0.754], [1.773, 2.344, 7.051], [6.211, 10.256, 9.546], [3.92, 5.422, 3.406], [10.074, 3.399, 5.334], [7.236, 4.41, 2.94], [6.141, 6.488, 2.423], [0.043, 4.498, 2.652], [9.026, 5.917, 7.84], [5.911, 2.13, 9.395], [2.854, 2.609, 9.461], [8.808, 2.601, 3.237], [0.108, 1.123, 0.057], [0.63, 9.172, 0.123], [7.674, 4.52, 5.827], [0.233, 4.197, 7.582], [6.272, 2.278, 1.296], [2.254, 5.644, 1.431], [7.386, 8.849, 3.569], [5.901, 1.922, 6.686], [1.773, 7.018, 8.092], [3.996, 0.327, 0.211], [6.613, 4.685, 8.421], [2.717, 8.055, 1.478], [6.194, 6.805, 5.084], [6.991, 0.836, 3.509], [4.116, 0.255, 7.815], [4.328, 0.674, 3.103], [4.594, 7.076, 7.582], [0.342, 1.575, 2.704], [1.576, 7.163, 3.843], [3.247, 6.141, 9.83], [8.698, 6.593, 2.908]], "Si": [[1.195, 8.521, 4.604], [3.356, 7.19, 8.56], [7.404, 10.165, 2.572], [8.709, 1.214, 7.111], [7.563, 6.637, 1.71]]}}, "run_times": ["melt and quench on the learned potential PET-MAD-S 1.6 (with VASP's single points, to correct its pressure), 6 runs (96 to 101 atoms): 5,002 to 7,903 s each on 4 vCPUs (AMD EPYC, Intel Xeon).", "r²SCAN+rVV10 relaxation in VASP, 6 runs (96 to 101 atoms): 255 to 495 s each on 16 vCPUs (AMD EPYC, Intel Xeon).", "r²SCAN response to a field in VASP, 4 runs (96 to 101 atoms): 1,109 to 1,574 s each on 16 vCPUs (AMD EPYC).", "r²SCAN+rVV10 force constants in VASP, 4 runs (96 to 101 atoms): 480 to 895 s each on 16 vCPUs (AMD EPYC, Intel Xeon).", "r²SCAN+rVV10 elastic constants in VASP, 6 runs (96 to 101 atoms): 816 to 1,598 s each on 16 vCPUs (AMD EPYC, Intel Xeon).", "HSE06 levels in VASP, 4 runs (96 to 101 atoms): 170 to 263 s each on 16 vCPUs (AMD EPYC).", "r²SCAN optical spectrum in VASP, 4 runs (96 to 101 atoms): 370 to 501 s each on 16 vCPUs (AMD EPYC, Intel Xeon)."]}